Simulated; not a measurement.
{"formula": "ScMg2Pd2Zn2", "space_group": "C2/m", "property": "plasma frequency and Fermi velocity", "method": {"name": "r²SCAN", "program": "The DFT code and BoltzTraP2 26.3.1", "known_error": "In our tests on 28 metals, its plasma frequencies missed the measured ones by 13% in the median and were mostly too high, most of all in the magnets Fe and FeSn, at 1.7 and 2.6 times the measured."}, "notes": ["BoltzTraP2 interpolated the bands from 488 irreducible k-points. The sums over the Fermi surface are at 300 K, without spin–orbit coupling. The plasma frequency is Drude's, unscreened. All electrons are taken to have one mean free path λ, which isn't calculated. Correlations that make electrons heavier are left out."], "structure": {"cell": {"a": 7.802, "b": 4.511, "c": 7.121, "beta": 111.67}, "sites": [["Sc", "2a", 0, 0, 0], ["Mg", "4i", 0.4255, 0, 0.2745], ["Pd", "4i", 0.2843, 0, 0.8559], ["Zn", "4i", 0.1537, 0, 0.4614]], "relaxed_in": "r²SCAN", "starting_structure": "a calculated one from the Alexandria database"}, "values": {"plasma_frequency_eV": 6.05, "rms_fermi_velocity_1e5_m_per_s": 7.76, "resistivity_times_mean_free_path_1e-16_ohm_m2": 11.0, "lowest_plasma_frequency_eV": 5.74, "highest_plasma_frequency_eV": 6.2, "resistivity_times_mean_free_path_along_best_axis_1e-16_ohm_m2": 10.5, "resistivity_times_mean_free_path_along_worst_axis_1e-16_ohm_m2": 12.2}, "ground_state": {"method": "r²SCAN", "program": "dft", "energy_above_hull_meV_per_atom": 70, "magnetic_order": "none"}, "notes_on_the_results": {"notes": ["The plasma frequency is 6.20 eV along b, 6.20 along a and 5.74 normal to the ab plane, with a root mean square of 6.05. On their own k-mesh, these sums have 0.39 states per eV and atom at the Fermi level.", "The resistivity times λ is 10.5 × 10⁻¹⁶ Ω m² along a, 10.5 along b and 12.2 normal to the ab plane, with a harmonic mean of 11.0.", "The remaining notes are on the crystal's structure and ground state.", "The crystal's structure is within 0.1 Å of space group R-3m."]}, "run_times": {"this_property": ["r²SCAN single point with band energies, 3 runs (7 atoms, 405 k-points): from 9 s (bands at 172 k-points) to 10 s (bands at 320 k-points) on 16 vCPUs (AMD EPYC), summing to 29 s.", "BoltzTraP2, band interpolation and Boltzmann transport, 2 runs (7 atoms, 4 bands): 12 s (172 irreducible k-points) and 12 s (488 irreducible k-points) on 4 vCPUs (AMD EPYC).", "Together these used 9.3 vCPU-minutes."]}}